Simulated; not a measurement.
{"formula": "GdNiZn", "space_group": "P-62m", "property": "surface energy and work function", "of": {"face": "(1 0 -1 0)", "terminations": ["Zn, with GdNiZn at 1.44 Å beneath it as cut", "Ni, with Gd at 0.48 Å beneath it as cut"]}, "method": {"name": "r²SCAN on a slab", "program": "dft", "known_error": "In our r²SCAN tests on four faces of Fe and Ni, work functions were 0.25 to 1.0 eV too low, and Fe's mean surface energy matched measurement; other magnets' are untested."}, "notes": ["Those differ slightly, which adds to the error of any difference between the runs, and can by itself fail a check.", "The slab was started in the crystal's magnetic order, and no other was tried at the face.", "The surface stress is rough: in our test on one face of a metal, it went from 0.8 to 1.9 N/m with the mesh and the thickness.", "The moments are sizes, for each element's outermost atoms, however deep those lie. Each is within a sphere whose radius is about 0.4 of its atom's shortest bond, so a change in that bond at the face changes the value by that alone.", "The cut breaks 22.7 Gd–Zn (3.10 to 3.14 Å), 11.3 Gd–Ni (2.83 to 2.89 Å), 11.3 Ni–Zn (2.74 to 2.75 Å) and 7.6 Gd–Gd (3.66 to 3.68 Å) bonds per nm², for the two new faces together.", "The slab's two sides differ, so its energy and stress are their means, and any pair of numbers is in the order of the terminations.", "The slab is bare and stoichiometric. A learned potential (PET-OMat, with Tb for Gd) chose its cut and starting positions, from which r²SCAN relaxed it, with its middle held. A reconstruction may have been missed, and no other thickness was tried.", "The remaining notes are on the crystal's structure and ground state.", "r²SCAN can choose the wrong magnetic order in a metal."], "caution": "The crystal's structure or ground state is in some doubt; see the notes after the results.", "values": {"mean_surface_energy_J_per_m2": 1.35, "work_function_eV": [3.84, 3.55], "mean_tensile_surface_stress_averaged_over_directions_N_per_m": 0.4, "outer_atoms_move_out_from_slab_middle_A": [{"Zn": -0.21}, {"Ni": -0.24}], "moment_within_spheres_of_topmost_atoms_μB": [{"Gd": 7.11}, {"Gd": 7.05}], "their_moment_within_spheres_in_the_crystal_μB": [{"Gd": 7.09}, {"Gd": 7.07}]}, "structure": {"cell": {"a": 7.026, "c": 3.762}, "sites": [["Gd", "3f", 0.4125, 0, 0], ["Ni", "1a", 0, 0, 0], ["Ni", "2d", "1/3", "2/3", 0.5], ["Zn", "3g", 0.7632, 0, 0.5]], "relaxed_in": "r²SCAN", "starting_structure": "a calculated one from the Open Quantum Materials Database", "slab": {"atoms": 36, "thickness_A": 12.2, "surface_cell": {"a": 7.52, "b": 7.98, "gamma": 61.9}}}, "ground_state": {"method": "r²SCAN", "program": "dft", "energy_above_hull_meV_per_atom": 6, "magnetic_order": "antiferromagnetic", "kind_of_order_is_decided_in_this_method": false}, "notes_on_the_results": {"notes": ["Another cut of this face gives 1.34 J/m², as the mean of its two sides.", "Another cut of this face gives 1.5 J/m².", "The remaining notes are on the crystal's structure and ground state.", "The magnetic order is undecided, since the lowest states are too close to rank with confidence."]}, "run_times": {"this_property": ["The learned potential PET-OMat, first guess at the structure, which DFT may not use (18 atoms): 15 s on 4 vCPUs (AMD EPYC).", "The learned potential PET-OMat, screening and relaxations of candidate slabs, 3 runs (at most 96 atoms): from 38 s (1 face) to 3.8 min (9 faces) on 16 vCPUs (AMD EPYC), summing to 6.1 min.", "r²SCAN relaxation in a fixed cell, 5 runs (spin-polarised, cell with vacuum): from 2.3 min (36 atoms, 25 k-points, 4 steps) to 9.7 min (72 atoms, 15 k-points, 5 steps) on 16 vCPUs (AMD EPYC), summing to 23 min.", "r²SCAN single point, 5 runs (spin-polarised, cell with vacuum): from 2.1 min (36 atoms, 64 k-points) to 11 min (72 atoms, 32 k-points) on 16 vCPUs, summing to 28 min.", "r²SCAN single point (36 atoms, 352 k-points, spin-polarised): 7.0 min on 32 vCPUs (Intel Xeon).", "r²SCAN single point (18 atoms, 637 k-points, spin-polarised): 3.5 min on 16 vCPUs (AMD EPYC).", "r²SCAN single point (18 atoms, 720 k-points, spin-polarised): 18 s on one H100 GPU.", "r²SCAN single point (18 atoms, 704 k-points, spin-polarised): 1.8 h on 16 vCPUs (AMD EPYC).", "Together these used 48 vCPU-hours and 18 s of an H100.", "These runs were for 5 cuts of its faces together."]}}